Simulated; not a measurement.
{"formula": "SrCl2", "space_group": "Fm-3m", "property": "relaxed structure and ground state", "method": {"name": "LDA", "program": "dft", "in_general": "The crystal is relaxed with density functional theory in a plane-wave PAW code, using LDA, the local density approximation, with spin. DFT starts from a learned potential's guess (PET-MAD or PET-OMat) where that lies near the starting structure, and from the starting structure too where the guess goes far. A few collinear magnetic orders are tried wherever a moment survives, and the relaxation keeps the starting symmetry unless such an order lowers it. All this is at 0 K, for perfectly ordered crystals, without zero-point energy, spin–orbit coupling, a Hubbard U or long-range dispersion forces.", "caveats": ["Its PAW files were made for PBE, and in tests two programs' LDA formation energies typically differed by 0.01 eV per atom, and by 0.02 in oxides."]}, "values": {"volume_Å3_per_atom": 26.21, "density_g_per_cm3": 3.35, "formation_energy_eV_per_atom": -2.75, "band_gap_eV": 5.1, "least_direct_gap_eV": 5.1, "magnetic_order": "none"}, "structure": {"cell": {"a": 6.801}, "sites": [["Sr", "4a", 0, 0, 0], ["Cl", "8c", 0.25, 0.25, 0.25]], "relaxed_in": "LDA", "starting_structure": "a measured one from the Crystallography Open Database", "before_relaxation": {"space_group": "Fm-3m", "cell": {"a": 6.971}, "sites": [["Sr", "4a", 0, 0, 0], ["Cl", "8c", 0.25, 0.25, 0.25]]}}, "measured": ["Measured at an unlisted temperature: a = 6.971 Å (Brauer and Müller, Zeitschrift für anorganische und allgemeine Chemie 295, 218, 1958; COD 1541509). The relaxed volume is 7.1% smaller."], "notes_on_the_results": {"notes": ["Relaxed SrCl₂: space group Fm-3m, 3 atoms in the primitive cell, 26.21 Å³ per atom, 3.35 g/cm³", "Neighbours: Sr has 8 Cl at 2.94 Å [SrCl₈ cube]. Cl has 4 Sr at 2.94 Å.", "Formation energy: −2.750 eV per atom, from fcc Sr (space group Fm-3m) and Cl₂ molecules.", "Magnetism: no moments survive from a start with parallel spins.", "Band gap (LDA): 5.10 eV, direct, at X."]}, "run_times": {"this_calculation": ["LDA single point, 2 runs (3 atoms): 1 s (5×5×5 k-mesh, spin-polarised) and 2 s (8×8×8 k-mesh) on 4 vCPUs (Intel Xeon).", "LDA relaxation (3 atoms, 5×5×5 k-mesh, 4 steps): 2 s on 4 vCPUs (Intel Xeon).", "LDA single point with band energies, 3 runs (3 atoms, 5×5×5 k-mesh): from 1 s (bands at 6 k-points) to 4 s (bands at 17 k-points) on 4 vCPUs, summing to 8 s.", "Together these used 52 vCPU-seconds."]}}